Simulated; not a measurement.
{"formula": "Fr2AgPuBr6", "space_group": "Fm-3m", "property": "relaxed structure and formation energy", "method": {"name": "r²SCAN+U (U = 1 eV on Pu)", "program": "dft", "known_error": "On 18 oxides and halides of Np and Pu in our tests, each left out of the fit of its elements' energies, it missed measured formation enthalpies by 0.04 eV per atom on average, but, partly against estimated enthalpies, it put some halides 0.05 to 0.27 too low."}, "notes": ["DFT took every step of the relaxation. No distortion of lower symmetry was looked for, except any that an order of spins or orbitals brings, so the crystal may be unstable against one.", "The values with spin–orbit coupling rest on a further run, with no atom moved and the spins started along c. All the others leave it out.", "The hull is built from a list of measured and predicted phases of these elements, in the same method. Most of those were relaxed by a learned potential and then loosely by DFT, which in a few left the potential's cell as it was.", "The energies of the metals with a U, and of O₂, F₂ and Cl₂, each have a shift that is fitted to measured formation enthalpies.", "The density takes Pu's mass number as 244.", "Our list of phases has no other structure of this formula, so none was compared.", "Nearly all the compounds of Fr from which the hull is built are copies of like elements' compounds, so a missing competing phase is likelier than usual.", "The moments on plutonium are the spins alone, without the orbital moment, which opposes the spin and is usually as large or larger. The real moments on plutonium, and their order, may be quite different, or they may vanish. With five 5f electrons plutonium's real moment is about 1 μB at most, and with six it is zero, so a larger spin here doesn't mean a larger real moment.", "Francium and plutonium have no stable isotopes, so this crystal is radioactive.", "The formation energy isn't corrected for spin–orbit coupling.", "In our tests on NpO₂ and PuO₂, the gap in r²SCAN+U was 0.9 to 1.4 eV too narrow (against the measured gaps in McCleskey et al., J. Appl. Phys. 113, 013515, 2013).", "With spin–orbit coupling a gap in r²SCAN+U is usually too narrow, so it needn't be nearer the real one than the gap without.", "r²SCAN+U can choose the wrong magnetic order, or give one to a crystal that really has none."], "caution": "Some of these results are doubtful; see the notes after them.", "values": {"formation_energy_eV_per_atom": -1.735, "energy_above_hull_meV_per_atom": 0, "band_gap_eV": 1.9, "gap_is_direct": false, "least_direct_gap_eV": 1.94, "density_g_per_cm3": 5.66, "volume_Å3_per_atom": 37.47, "magnetic_order": "ferromagnetic", "kind_of_order_is_decided_in_this_method": false, "net_moment_μB_per_formula_unit": 5.0, "band_gap_with_spin_orbit_eV": 1.68, "dimensions_of_bonding": 3, "is_polar": false, "nearest_neighbours_Å": {"Ag–Br": 2.85, "Pu–Br": 2.87, "Fr–Br": 4.05}, "neighbours": {"Fr": "12 Br at 4.05 Å [FrBr₁₂ cuboctahedron]", "Ag": "6 Br at 2.85 Å [AgBr₆ octahedron]", "Pu": "6 Br at 2.87 Å [PuBr₆ octahedron]", "Br": "1 Ag at 2.85 Å, 1 Pu at 2.87 Å and 4 Fr at 4.05 Å"}, "lowest_mixture_of_other_formulas": [{"formula": "Fr2PuBr5", "space_group": "Pnma", "share_of_atoms": 0.8, "formation_energy_eV_per_atom": -2.037, "structure_is_by_analogy": true}, {"formula": "AgBr", "space_group": "Fm-3m", "share_of_atoms": 0.2, "formation_energy_eV_per_atom": -0.456, "structure_is_from": "the Materials Project"}], "energy_above_that_mixture_meV_per_atom": -14}, "structure": {"cell": {"a": 11.444}, "sites": [["Fr", "8c", 0.25, 0.25, 0.25], ["Ag", "4a", 0, 0, 0], ["Pu", "4b", 0.5, 0.5, 0.5], ["Br", "24e", 0.2494, 0, 0]], "relaxed_in": "r²SCAN+U (U = 1 eV on Pu)", "before_relaxation": {"source": "a guess, made by putting other elements into another crystal's structure, with its cell estimated from like compounds, by learned potentials and a fit to DFT's volumes", "space_group": "Fm-3m", "cell": {"a": 11.489}, "sites": [["Fr", "8c", 0.25, 0.25, 0.25], ["Ag", "4a", 0, 0, 0], ["Pu", "4b", 0.5, 0.5, 0.5], ["Br", "24e", 0.2493, 0, 0]]}}, "notes_on_the_results": {"notes": ["Through its 6 Br, Ag shares corners with 6 Pu. Through its 6 Br, Pu shares corners with 6 Ag. That count leaves out Fr.", "The formation energy is relative to bcc Fr (a calculated form, as the solid has never been made), fcc Ag, Pu's fitted energy and solid Br₂.", "The relaxed crystal is itself among the listed phases, one built by analogy with a form of Cs₂AgCeBr₆.", "The magnetic order is undecided, since the lowest states are too close to rank with confidence. The spins lie 8.1 Å or more apart and hardly couple, so they would be paramagnetic at all but the lowest temperatures.", "An order of the f orbitals shifts atoms by up to 0.02 Å, which is averaged out in the structure that is given.", "Occupations of the f shells' natural orbitals, out of 1 for each spin, with U = 1 eV on Pu: Pu, majority 1.00 × 3, 0.99 × 2, 0.08 × 2 and minority 0.04 × 2, 0.03, 0.02 × 3, 0.00. These 5f orbitals are found without spin–orbit coupling, which would mix them, so the real states are combinations of them.", "The electrons with a U may settle in several states, and this is the lowest that a search found in this cell. The orbitals with a U have less symmetry than the starting structure, and the atoms were free to follow.", "The band gap is indirect, from L to a point near k = (0.51, 0.51, 0). At their nearest, the two edges' k-points lie 0.28 Å⁻¹ apart. Both edges of the gap belong to the majority spin. The least direct gap within one spin lies at L. Here k is in the reciprocal axes of the conventional cell."]}, "run_times": {"relaxation_and_ground_state": ["r²SCAN+U single point, 12 runs (spin-polarised): from 24 s (10 atoms, 3×3×3 k-mesh) to 64 s (20 atoms, 16 k-points, light settings) on 4 vCPUs (Intel Xeon), summing to 7.6 min.", "r²SCAN+U search for the lowest filling of the orbitals, 3 runs (10 atoms, 2×2×2 k-mesh, spin-polarised, light settings): 18 s to 12 min each on 4 vCPUs (Intel Xeon), summing to 13 min.", "r²SCAN+U relaxation, 3 runs (10 atoms, 3×3×3 k-mesh, spin-polarised): from 74 s (2 steps) to 3.3 min (6 steps) on 4 vCPUs (Intel Xeon), summing to 7.2 min.", "r²SCAN+U relaxation, 3 runs (spin-polarised, 2 steps): from 33 s (10 atoms, 5×5×5 k-mesh) to 2.0 min (20 atoms, 64 k-points) on 16 vCPUs (Intel Xeon), summing to 3.3 min.", "r²SCAN+U single point with band energies, 3 runs (10 atoms, 128 k-points, spin-polarised): from 26 s (bands at 13 k-points) to 41 s (bands at 38 k-points) on 16 vCPUs (Intel Xeon), summing to 96 s.", "r²SCAN+U single point with band energies (10 atoms, 16 k-points, bands at 14 k-points, spin-polarised): 53 s on 4 vCPUs (Intel Xeon).", "r²SCAN+U+SOC single point with band energies, 2 runs (10 atoms, 16 k-points): 1.9 min (bands at 14 k-points) and 7.7 min (with a search for the band edges over many further k-points) on 16 vCPUs (Intel Xeon).", "Together these used 5.8 vCPU-hours."]}}